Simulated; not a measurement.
{"fragment": "Rh(acac)(CO)2", "formula": "RhC7H7O4", "covered_by": "Si*, 16 in the cell, or 10.2 a nm²", "abbreviations": {"acac": "acetylacetonate, C5H7O2"}, "face": "Rh(111)", "about": "Part of a network of reactions for the thermal atomic layer deposition of Rh on itself. The slab was cut from the crystal at rev-vdW-DF2's lattice (a = 3.811 Å), and is 6.6 Å thick, with its lowest 50% of atoms held. In rev-vdW-DF2's tests of this slab with Cl, CO and an adatom, a finer k-mesh than the energies' moved an energy of adsorption by up to 0.01 eV (0.6%), a wider cell (where the site was the same) by 0.04 eV (2.1%), and more held layers by 0.06 eV (3.0%), where the percentages are of those energies' mean size. The clean slab has no moment in rev-vdW-DF2, but r²SCAN+rVV10 has a magnetic state that is 3 meV an atom lower, which isn't used.", "method": "Plane-wave PAW DFT in our DFT code. rev-vdW-DF2 made the structures and vibrations, from starts that learned potentials proposed, and r²SCAN+rVV10, optB88-vdW and RPBE are single points on those structures. optB88-vdW is close kin to rev-vdW-DF2, so their agreement shows little. RPBE has no dispersion, so it binds large fragments too weakly, to the slab and to each other. A star marks what is adsorbed. Energies are electronic, with no zero-point energy unless they say so. PET-MAD ran with D3 dispersion. The slab is Rh100, with its lowest 50 atoms held, in a cell of 1.57 nm² by 27.5 Å, with a dipole correction. Its k-mesh is 2×2 shifted for structures and 3×3 for energies, which are extrapolated from a Gaussian smearing of 0.2 eV. Each energy had a search for lower electronic states. rev-vdW-DF2's also tested for a magnet, and the other methods have spin only where it found one. In a bond or a structure the slab's atoms are marked (s) and the layer's (l), and z is from the slab's highest atom under the layer alone. Atoms count as bonded within 1.22 times the sum of their covalent radii plus 0.1 Å, and hollows of different stacking aren't told apart. Wavenumbers are with the slab held still, so by the reduced mass the stretch of a bond to one of its atoms is too low, by up to about half where that atom is much the lighter. The layer is held still too, so the stretch of a heavy atom's bond to one of its light atoms can be several times too low. The layer serves as the surface. Its atoms stay near their places in the lowest arrangement found in which all touch the slab, and none of the slab's moves by over about 1.8 Å. Each energy is taken against that layer alone. Whatever the equation names is added to the whole layer. Whether such a layer would form, or last at a process's temperature, isn't tested here.", "the_layer_alone_in_rev-vdW-DF2": {"copies_by_their_bonds": {"Si to 3 Rh": 16}, "contacts_of_bonding_length_between_copies": {"Si–Si": 19}}, "known_errors": ["Against 9 binding energies of H, O and small molecules on Ru, Rh and Ir, derived from measurements, the mean absolute error was 0.33 eV (29% of the mean size) in rev-vdW-DF2, 0.49 (43%) in r²SCAN+rVV10, 0.33 (29%) in optB88-vdW and 0.29 (25%) in RPBE. In rev-vdW-DF2, all of them were too strong. RPBE's error is mostly that of NH₃ and two alkanes, which it binds too weakly or not at all. In rev-vdW-DF2, 7 differences between them of over 0.2 eV (0.61 on average) were 25% off, and 100% had the right sign. So rev-vdW-DF2 missed our pass mark (0.2 eV and 25%, with differences under 50% off and 85% right in sign). Trends between faces are barely tested. No measured case had a halogen, a precursor or a large ligand, or was on Mo or a compound.", "In all 26 whole reactions that were checked against tabulated enthalpies (of metal halides, carbonyls and RuO₄), all four methods put the way from the gaseous precursor to the film too far uphill, by a mean 1.6 to 1.9 eV a molecule (47% to 57% of the mean size). Their spread doesn't show this error, and how it's shared among the steps is unknown.", "That check is of clean faces. Among spectators only two values were checked, water's binding among O on Ru and CO's barrier to burning among O on Rh (with 0.44 of a layer, against the measured 0.5), and the mean absolute error was 0.18 eV (20% of the mean size) in rev-vdW-DF2, 0.33 (37%) in r²SCAN+rVV10, 0.18 (21%) in optB88-vdW and 0.27 (30%) in RPBE. These are too few for a pass.", "A lower arrangement may exist. A fragment that is no step's reactant has seldom had such a start.", "Of 161 random states and tops on covered faces, a search twice as long from another seed found one lower by over 0.1 eV for 29 (18%), by 1.12 eV at most, and only a higher one for 25. It found one for 1 of the 2 that had none.", "In 14 random cases with no spin in the narrower cells, VASP's r²SCAN+rVV10 gave the saddles' heights over their two ends within 0.008 eV of this program's on average (1.0% of their mean size), and 0.04 eV at worst."], "search": "The learned potential PET-MAD relaxed 112 starts, and then 96 changes to the lowest. The starts brought the free molecule down onto the layer, and as that could bond its centre to the surface, 24 more were docked. Another learned potential relaxed the lowest again, with more starts. DFT relaxed 4 of the proposed structures.", "reaction": "Rh(acac)(CO)2(g) → Rh(acac)(CO)2*", "its_energy_eV": {"covered": {"rev-vdW-DF2": -2.98, "r²SCAN+rVV10": -3.69, "optB88-vdW": -3.03, "RPBE": -1.59, "range": "2.10 eV, 74% of their mean size (0.71 eV without RPBE)", "signs": "agree"}, "clean": {"rev-vdW-DF2": -3.27, "r²SCAN+rVV10": -3.95, "optB88-vdW": -3.27, "RPBE": -0.67}}, "rise_from_the_clean_face_eV": {"rev-vdW-DF2": 0.29, "r²SCAN+rVV10": 0.26, "optB88-vdW": 0.24, "RPBE": -0.91, "range": "1.20 eV, 282% of their mean size (0.05 eV without RPBE)", "signs": "differ, but only by RPBE's"}, "in_rev-vdW-DF2": {"bonded": "Rh to 3 Si; O to 1 Si", "bonded_on_the_clean_face": "Rh to 3 Rh; C to 1 Rh (×4); O to 1 Rh", "bonds_to_the_slab_Å": {"Rh1–Si(l)": [2.38, 2.46, 2.49], "O7–Si(l)": [1.67]}, "own_bonds_Å": {"C2–C6": 1.49, "C6–O7": 1.34, "C6–C8": 1.37, "C8–C10": 1.44, "C10–C11": 1.5, "Rh1–O15": 2.26, "C10–O15": 1.25, "Rh1–C16": 1.94, "C16–O17": 1.15, "Rh1–C18": 1.95, "C18–O19": 1.15}, "bader_charge_e": -1.07, "bader_charges_e": {"Rh1": -0.0, "C2": 0.01, "C6": 0.59, "O7": -1.38, "C8": -0.02, "C10": 0.86, "C11": -0.0, "O15": -1.1, "C16": 0.97, "O17": -1.11, "C18": 0.99, "O19": -1.11}, "work_function_eV": {"the_layer_alone": 5.13, "with_it": 4.13}, "structure_Å": "Rh1 0.00 0.00 3.56; C2 5.28 3.68 4.62; H3 5.29 4.44 3.82; H4 5.28 4.19 5.59; H5 6.22 3.10 4.50; C6 4.11 2.78 4.47; O7 4.05 2.02 3.36; C8 3.13 2.69 5.43; H9 3.24 3.33 6.30; C10 1.94 1.88 5.35; C11 0.85 2.14 6.35; H12 0.10 2.80 5.88; H13 1.22 2.64 7.25; H14 0.35 1.20 6.62; O15 1.81 1.01 4.46; C16 -1.51 0.81 4.47; O17 -2.48 1.21 4.94; C18 0.13 -1.74 4.44; O19 0.15 -2.80 4.87; Si(l) 0.11 1.60 1.70; Si(l) 1.47 -0.76 1.71; Si(l) -1.24 -0.79 1.69; Si(l) 4.11 2.21 1.70"}, "notes": ["Rh(acac)(CO)2* is bound differently on the clean face (Rh to 3 Rh; C to 1 Rh (×4); O to 1 Rh), so the two faces' values are of unlike states."], "run_times": ["a search for a fragment's layers with the learned potential PET-MAD (133 atoms): 6,800 s on 16 vCPUs (Intel Xeon).", "anneals by molecular dynamics, and relaxations with a learned potential, and not DFT (116 atoms): 136 s on one shared H100.", "relaxations with a learned potential, and not DFT, 2 runs (116 to 135 atoms): 2 to 57 s each on one shared H100.", "rev-vdW-DF2 relaxation of a slab in our DFT code, 8 runs (116 to 135 atoms): 105 to 3,347 s each on 16 vCPUs (AMD EPYC, Intel Xeon).", "rev-vdW-DF2 single point on a slab in our DFT code, with a search for lower electronic states, 4 runs (116 to 135 atoms): 72 to 1,750 s each on 16 vCPUs (AMD EPYC, Intel Xeon).", "a search for a fragment's poses with the learned potential PET-MAD (135 atoms): 3,171 s on 16 vCPUs (AMD EPYC).", "r²SCAN+rVV10 single point on a slab in our DFT code, with a search for lower electronic states, 2 runs (116 to 135 atoms): 1,183 to 1,318 s each on 16 vCPUs (Intel Xeon).", "optB88-vdW single point on a slab in our DFT code, with a search for lower electronic states, 2 runs (116 to 135 atoms): 141 to 746 s each on 16 vCPUs (Intel Xeon).", "RPBE single point on a slab in our DFT code, with a search for lower electronic states, 2 runs (116 to 135 atoms): 102 to 378 s each on 16 vCPUs (AMD EPYC, Intel Xeon).", "rev-vdW-DF2 force constants of an adsorbate by finite differences in our DFT code, 4 runs (135 atoms): 1,139 to 3,213 s each on 16 vCPUs (AMD EPYC, Intel Xeon)."]}